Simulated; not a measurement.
{"formula": "Te6O11Cl2", "space_group": "Cmcm", "property": "spin–orbit splittings at the band edges", "method": {"name": "r²SCAN with spin–orbit coupling", "program": "dft", "known_error": "In our tests on 11 semiconductors with no atom heavier than tellurium, r²SCAN's split-off energies were typically 5% under the measured ones (in Carrier and Wei, arXiv:cond-mat/0403409), while its gaps are usually too narrow, and its spin splittings have had only one test against measurement (Sakano et al., arXiv:1205.3005)."}, "notes": ["The bands, and so the gap, were made self-consistent with spin–orbit coupling, with no atom moved.", "The crystal has an inversion, which with time reversal keeps every level twofold, so no band's spins are split.", "Coordinates of k are in the reciprocal axes of the conventional cell.", "The remaining notes are on the crystal's structure and ground state.", "The gap in r²SCAN+rVV10 is typically 20 to 30% too narrow, by our tests.", "With spin–orbit coupling a gap in r²SCAN+rVV10 is usually too narrow, so it needn't be nearer the real one than the gap without."], "caution": "The crystal's structure or ground state is in some doubt; see the notes after the results.", "structure": {"cell": {"a": 11.728, "b": 6.833, "c": 15.199}, "sites": [["Te", "8f", 0, 0.0804, 0.139], ["Te", "16h", 0.1573, 0.3679, 0.5882], ["Cl", "8g", 0.1649, 0.3038, 0.25], ["O", "4c", 0, 0.9371, 0.25], ["O", "8f", 0, 0.4214, 0.6152], ["O", "16h", 0.1203, 0.0765, 0.5936], ["O", "16h", 0.1517, 0.3351, 0.0366]], "relaxed_in": "r²SCAN+rVV10", "starting_structure": "a measured one from the Crystallography Open Database"}, "values": {"r²SCAN_gap_without_the_coupling_eV": 3.51, "r²SCAN_gap_with_the_coupling_eV": 3.39, "valence_top_at": "near k = (0.17, 0, 0)", "conduction_bottom_at": "near k = (0.29, 0.51, 0)", "valence_spin_splitting_meV": 0, "valence_spin_splitting_coefficient_α_eV_Å": 0, "conduction_spin_splitting_meV": 0, "conduction_spin_splitting_coefficient_α_eV_Å": 0}, "ground_state": {"method": "r²SCAN+rVV10", "program": "dft", "energy_above_hull_meV_per_atom": 0, "magnetic_order": "none"}, "notes_on_the_results": {"notes": ["Without the coupling, the conduction edge at the zone-boundary point k = (0.5, 0.5, 0) has three levels within 201 meV. With it, the second pair of levels there lies 144 meV higher than the first, and the third 244 meV higher. The closest fit to one threefold level has a split-off energy of 113 meV. That doesn't count as a value, since the fit misses one of the levels by 17 meV.", "Without the coupling, the valence edge isn't a threefold level that lies clear of the other bands, so it gets no split-off energy.", "The remaining notes are on the crystal's structure and ground state.", "The crystal's relaxation began in space group P2_1/m with 38 atoms in the primitive cell, and ended within 0.03 Å of the higher symmetry of space group Cmcm.", "The ground state's band edges weren't searched for again with spin–orbit coupling, so its gap with that may be too wide."]}, "run_times": {"this_property": ["r²SCAN single point (38 atoms, 16 k-points): 27 s on 4 vCPUs (AMD EPYC).", "r²SCAN single point (38 atoms, 64 k-points): 16 s on 16 vCPUs (AMD EPYC).", "r²SCAN single point with band energies, 2 runs (38 atoms, 16 k-points): 22 s (bands at 35 k-points) and 26 s (bands at 72 k-points) on 16 vCPUs (AMD EPYC).", "r²SCAN+SOC single point with band energies (38 atoms, 16 k-points, with a search for the band edges over many further k-points): 45 s on 16 vCPUs (AMD EPYC).", "Together these used 31 vCPU-minutes."]}}